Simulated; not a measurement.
{"formula": "Hf2VMn3", "space_group": "R-3m", "property": "magnetocrystalline anisotropy and orbital moments", "method": {"name": "r²SCAN with spin–orbit coupling, in the projected form, by second variation, summed by tetrahedra, without the spins' canting", "program": "dft", "known_error": "On 20 ferromagnetic metals in our tests, given their measured structures and orders, it had the measured easy direction for 16 and the anisotropy constant within a factor of two for 10, but another order can reverse its sign. r²SCAN has no unique form for spins that can tilt. On 60 random magnets with small cells, in the DFT code but with smearing, older PAW data and coarser k-meshes, the spin–orbit part in its multicollinear form, which we trust less, differed from the projected form's by a median of 21%, and had the other sign for 6."}, "notes": ["In the calculated order, spins are opposed in all of the Mn–V pairs at 2.50 Å and in none of the Mn–Mn pairs at 2.62 Å. The real crystal's pattern can be another.", "The anisotropy field is 2K/M, the magnetic hardness is √(K/μ₀M²), and the bound on the energy product is for a coercivity as large as that field.", "With so heavy an element, second variation can be a third off a self-consistent result.", "The anisotropy is for 0 K, and includes the dipolar energy. We haven't tested the orbital moments against measurements.", "The remaining notes are on the crystal's structure and ground state.", "r²SCAN can give a metal moments that are too large, or that the real one lacks, and can choose the wrong order."], "values": {"anisotropy_constant_MJ_per_m3": 7.02, "anisotropy_energy_meV_per_magnetic_atom": 1.0, "easy_axis": "c", "direction_is_clear_of_the_k_point_error": true, "anisotropy_field_T": 38, "magnetic_hardness_parameter": 6.39, "bound_on_the_energy_product_kJ_per_m3": 43, "spin_magnetisation_T": 0.46, "orbital_moments_μB": {"spins along c": {"Hf": -0.042, "V": -0.096, "Mn": -0.003}, "spins along a": {"Hf": -0.06, "V": -0.03, "Mn": 0.003}}}, "structure": {"cell": {"a": 5.231, "c": 11.986}, "sites": [["Hf", "6c", 0, 0, 0.3755], ["V", "3a", 0, 0, 0], ["Mn", "9d", 0.5, 0, 0.5]], "relaxed_in": "r²SCAN", "starting_structure": "a calculated one from the Alexandria database"}, "ground_state": {"method": "r²SCAN", "program": "dft", "energy_above_hull_meV_per_atom": 1, "magnetic_order": "ferrimagnetic"}, "notes_on_the_results": {"notes": ["Spin–orbit coupling is added to the collinear state by second variation. In r²SCAN the spin moments within atomic spheres are Hf −0.61, V −1.83, Mn 2.72 μB. The magnetic atoms are taken to be those of V and Mn.", "The easy axis is c. Spins at right angles to it, along a, cost 1.04 meV per magnetic atom more, so K = 7.02 MJ/m³, to within about 0.08 from the k-points and how they are summed.", "In meV per magnetic atom, the energy along a less that along c is made of +1.10 from spin–orbit coupling in second variation with smearing, +0.02 from removing the smearing and −0.09 from the dipolar fields between the atoms (without a sample's shape). Half the change in each element's spin–orbit energy is Hf +1.07, V +0.04, Mn −0.09. That splits what two elements cause together equally between them, and would add up to the first part if second order were exact.", "Orbital moments are means over a site's atoms, projected on orthogonalised (Löwdin) atomic orbitals, in second variation, and positive where parallel to the atom's spin.", "The dipolar part is summed over the spin density of the run without spin–orbit coupling. It leaves out each atom's field on itself, taking an atom to be all the points that lie nearest to it.", "In its projected form, r²SCAN sees the spin density only along the direction that is being tested, so a tilt of the spins away from that direction has no exchange field. Symmetry lets the spins cant when they lie along some of these directions. The projected form leaves out the energy of that canting, which can exceed the whole anisotropy, and reverse its sign.", "The finest k-mesh has 4,000 points. The directions' energies are summed on it by tetrahedra, which have no smearing but converge more slowly with the k-mesh. The density, the spin and orbital moments and the elements' shares have a Gaussian smearing of 0.1 eV. The PAW data and the cutoff, of 528 eV, are the defaults of the DFT code."]}, "run_times": {"this_property": ["r²SCAN single point (6 atoms, 500 k-points, spin-polarised): 17 s on 4 vCPUs (Intel Xeon).", "NumPy and SciPy, dipolar sum over the spin density: 3 s on 4 vCPUs (Intel Xeon).", "r²SCAN single point with force-theorem magnetic anisotropy, continued from the converged state (6 atoms, 500 k-points, 4,000-point k-mesh for the non-self-consistent bands, spin-polarised): 1.9 min on 4 vCPUs (Intel Xeon).", "Together these used 9.0 vCPU-minutes."]}}